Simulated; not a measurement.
{"formula": "Mn3CAs", "space_group": "Cmcm", "property": "orbital make-up of the electronic states", "method": {"name": "r²SCAN, with Löwdin's projections of the states", "program": "our DFT code", "known_error": "In our tests on 61 crystals, our DFT code and VASP agreed within 0.05 eV on a centre and 1 point on a share nine times in ten, but another choice of orbitals often changes a share by 10 to 60% of itself, and typically moves a centre by 0.1 eV, or by 0.3 for an early metal's d and 0.7 for a metal's p."}, "notes": ["Our DFT code projects the states on free atoms' orbitals, made orthogonal by Löwdin's method, and our own script averages over energy, so counts and shares are approximate.", "A shell's centre is the mean energy of the middle 80% of its filled states, over all its element's atoms, and its marks are the means around their 10% and 90% points. Its count includes its share of the bonds, so a formally empty shell has one too.", "Energies are from the Fermi level, and states are counted down to −12 eV, or −17 for C 2p, As 4s and As 4p. A shell may have gaps between its marks, so its centre is a mean and needn't be a level. Weight in a distant band can pull a mark far out, and the centre too.", "Densities of states are of both spins, and are converged to about 5%, except beside narrow peaks and in dips. Those at the Fermi level are averaged over about 0.1 eV, so beside a steep edge they take in its tail.", "The rest of the states lies in shells that aren't named, such as most elements' outer s, or in no orbital, as between the atoms. Most metals' empty p shells aren't projected on, so their neighbours' counts and shares take in part of that weight.", "The remaining notes are on the crystal's structure and ground state.", "r²SCAN can give a metal moments that are too large, or that the real one lacks, and can choose the wrong order."], "values": {"filled_shells": {"Mn 3d": {"electrons_per_atom": 5.6, "centre_eV": -2.85, "lower_mark_eV": -5.3, "upper_mark_eV": -0.8}, "C 2p": {"electrons_per_atom": 3.6, "centre_eV": -4.49, "lower_mark_eV": -6.5, "upper_mark_eV": -1.4}, "As 4s": {"electrons_per_atom": 1.7, "centre_eV": -12.17, "lower_mark_eV": -13.5, "upper_mark_eV": -7.1}, "As 4p": {"electrons_per_atom": 4.0, "centre_eV": -4.55, "lower_mark_eV": -6.8, "upper_mark_eV": -1.4}}, "states_at_the_fermi_level_per_eV_per_atom": 0.36, "mean_states_per_eV_per_atom_in_ranges_from_the_fermi_level": {"−1.5 to 0 eV": 0.58, "−0.3 to 0 eV": 0.6, "0 to 0.3 eV": 0.32, "0 to 1.5 eV": 0.52}, "shares_at_the_fermi_level_percent": {"Mn 3d": 72, "As 4p": 11, "C 2p": 9, "As 4s": 1, "the rest": 7}, "states_at_the_fermi_level_per_eV_per_atom_of_its_element": {"Mn 3d": 0.43, "C 2p": 0.17, "As 4s": 0.017, "As 4p": 0.19}}, "structure": {"cell": {"a": 3.133, "b": 10.38, "c": 7.592}, "sites": [["Mn", "4c", 0, 0.0488, 0.25], ["Mn", "8f", 0, 0.375, 0.0494], ["C", "4a", 0, 0, 0], ["As", "4c", 0, 0.7472, 0.25]], "relaxed_in": "r²SCAN", "starting_structure": "a calculated one from the Open Quantum Materials Database"}, "ground_state": {"method": "r²SCAN", "program": "our DFT code", "energy_above_hull_meV_per_atom": 61, "magnetic_order": "antiferromagnetic"}, "notes_on_the_results": {"notes": ["Within 1.5 eV of the Fermi level the density of states, per eV and atom and averaged over about 0.1 eV, is highest (0.98) at the upper end of that range. Within 1.5 eV of the Fermi level it is lowest (0.27) at +0.10 eV."]}, "run_times": {"this_property": ["Our DFT code, r²SCAN single point with density of states (10 atoms, 720 k-points, 4,356-point k-mesh for the density of states, spin-polarised): 2.5 min on 16 vCPUs (AMD EPYC)."]}}